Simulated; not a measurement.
{"formula": "Ba6PtTi5O18", "space_group": "P3m1", "property": "elastic stiffness", "method": {"name": "r²SCAN, from the stresses under strains of about 1% with the atoms relaxed, at 0 K", "program": "dft", "known_error": "In our tests of r²SCAN on semiconductors and insulators without moments, the bulk modulus was typically 6% from the measured one (167 crystals), and the shear modulus 4%, mostly too high (57)."}, "notes": ["The constants are the independent ones, in Voigt's notation, with x along a and y in the plane of a and b.", "The first three moduli are a polycrystal's, as Hill's means of Reuss's and Voigt's bounds, and they give the sound speeds and the Debye temperature. The hydrostatic bulk modulus is a single crystal's, in the limit of zero pressure. The minimum conductivity is Cahill's estimate of what vibrations alone would carry in the same solid fully disordered, at high temperature, and isn't the crystal's.", "An elastically stable crystal can still have unstable vibrations.", "The values leave out spin–orbit coupling.", "The remaining notes are on the crystal's structure and ground state.", "In our tests on compounds of Rh, Ir, Pd, Pt or Au with oxygen or a halogen, the gap in r²SCAN was typically 30 to 50% narrower than HSE06's, which may itself be too wide.", "With spin–orbit coupling a gap in r²SCAN is usually too narrow, so it needn't be nearer the real one than the gap without."], "values": {"bulk_modulus_GPa": 131, "shear_modulus_GPa": 73.3, "young_modulus_GPa": 185, "poisson_ratio": 0.26, "elastically_stable": true, "elastic_constants_GPa": {"C11": 243, "C12": 88.4, "C13": 65.2, "C33": 254, "C44": 60.9, "C14": -4.1}, "density_g_per_cm3": 6.41, "hydrostatic_bulk_modulus_GPa": 131, "bulk_modulus_bounds_GPa": [131, 131], "shear_modulus_bounds_GPa": [72.1, 74.5], "universal_anisotropy_index": 0.17, "bulk_over_shear_modulus": 1.78, "young_moduli_along_x_y_z_GPa": [203, 203, 228], "linear_compressibilities_along_x_y_z_per_TPa": [2.5, 2.5, 2.66], "longitudinal_sound_speed_km_per_s": 5.97, "transverse_sound_speed_km_per_s": 3.38, "mean_sound_speed_km_per_s": 3.76, "debye_temperature_K": 472, "minimum_lattice_thermal_conductivity_W_per_m_K": 1.3}, "structure": {"cell": {"a": 5.732, "c": 14.091}, "sites": [["Ba", "1a", 0, 0, 0], ["Ba", "1a", 0, 0, 0.3074], ["Ba", "1b", "1/3", "2/3", 0.1535], ["Ba", "1b", "1/3", "2/3", 0.6533], ["Ba", "1c", "2/3", "1/3", 0.4965], ["Ba", "1c", "2/3", "1/3", 0.8077], ["Pt", "1a", 0, 0, 0.7487], ["Ti", "1a", 0, 0, 0.5526], ["Ti", "1b", "1/3", "2/3", 0.3987], ["Ti", "1b", "1/3", "2/3", 0.9012], ["Ti", "1c", "2/3", "1/3", 0.0541], ["Ti", "1c", "2/3", "1/3", 0.2448], ["O", "3d", 0.1664, 0.8336, 0.4882], ["O", "3d", 0.1707, 0.8293, 0.8313], ["O", "3d", 0.4973, 0.5027, 0.3281], ["O", "3d", 0.5, 0.5, 0.9908], ["O", "3d", 0.8161, 0.1839, 0.1596], ["O", "3d", 0.8487, 0.1513, 0.6566]], "relaxed_in": "r²SCAN", "starting_structure": "a calculated one from the Materials Project"}, "ground_state": {"method": "r²SCAN", "program": "dft", "energy_above_hull_meV_per_atom": 0, "magnetic_order": "none"}, "run_times": {"this_property": ["r²SCAN relaxation in a fixed cell for the elastic constants, 5 runs (30 atoms, 50 k-points): from 41 s (5 steps) to 5.2 min (7 steps) on 4 vCPUs, summing to 16 min."]}}